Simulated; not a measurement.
{"formula": "Rb4Sb2S5", "space_group": "Cm", "property": "band gap", "method": {"name": "HSE06, without phonons or spin–orbit coupling, but for the values that name the coupling", "program": "dft", "known_error": "In our tests on 150 semiconductors to which it gave 1 to 4 eV, HSE06 missed the measured gap by 0.3 eV on average, and was up to about 1 eV too narrow in ionic ones."}, "notes": ["The change that spin–orbit coupling makes to the gap is from HSE06 made self-consistent with it.", "Coordinates of k are in the reciprocal axes of the conventional cell."], "values": {"band_gap_eV": 3.01, "gap_type": "indirect", "valence_top_at": "zone-boundary point k = (1, 0, −0.5)", "conduction_bottom_at": "zone-boundary point k = (1, 0, 0)", "least_direct_gap_eV": 3.09, "least_direct_gap_at": "zone-boundary point k = (1, 0, 0)", "band_gap_with_spin_orbit_eV": 2.97, "least_direct_gap_with_spin_orbit_eV": 3.06}, "structure": {"cell": {"a": 10.532, "b": 7.873, "c": 9.321, "beta": 106.07}, "sites": [["Rb", "2a", 0, 0, 0], ["Rb", "2a", 0.0899, 0, 0.5695], ["Rb", "2a", 0.3407, 0, 0.3554], ["Rb", "2a", 0.6614, 0, 0.6332], ["Sb", "2a", 0.4264, 0, 0.8785], ["Sb", "2a", 0.7122, 0, 0.2592], ["S", "2a", 0.6732, 0, 0.9842], ["S", "4b", 0.0782, 0.2651, 0.2904], ["S", "4b", 0.4069, 0.2281, 0.7034]], "relaxed_in": "r²SCAN+rVV10", "starting_structure": "a calculated one from the Alexandria database"}, "ground_state": {"method": "r²SCAN+rVV10", "program": "dft", "energy_above_hull_meV_per_atom": 31, "band_gap_eV": 2.46, "band_gap_with_spin_orbit_eV": 2.43, "magnetic_order": "none"}, "run_times": {"this_property": ["HSE06 single point with band energies, 2 runs (11 atoms): 21 s (16 k-points, bands at 1 k-point) and 31 s (30 k-points, bands at 4 k-points) on 16 vCPUs.", "HSE06+SOC single point with band energies (11 atoms, 16 k-points, bands at 1 k-point): 2.8 min on 16 vCPUs (AMD EPYC).", "Together these used 59 vCPU-minutes."]}}